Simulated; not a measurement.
{"formula": "MgCd2PuO6", "space_group": "R3", "property": "magnetic ground state among collinear orders", "method": {"name": "r²SCAN+U (U = 1 eV on Pu)", "program": "dft", "known_error": "Our tests don't give its error for the magnetic order of a compound of Np or Pu, and it can choose the wrong order, or give one to a crystal that really has none."}, "notes": ["The moments are spins alone, and a site's is that within a sphere whose radius is about 0.4 of its atom's shortest bond.", "A label such as O1 counts that element's sites, in the structure's order.", "The values with spin–orbit coupling rest on a further run, with no atom moved and the spins started along c. All the others leave it out. A small change in an actinide's spin doesn't show that the coupling matters little.", "The moments on plutonium are the spins alone, without the orbital moment, which opposes the spin and is usually as large or larger. The real moments on plutonium, and their order, may be quite different, or they may vanish."], "caution": "Some of these results are doubtful; see the notes after them.", "values": {"magnetic_order": "ferromagnetic", "kind_of_order_is_decided_in_this_method": false, "net_moment_μB_per_formula_unit": 2.0, "magnetisation_T": 0.18, "site_moments_μB": {"Pu": 2.17, "O1": -0.09, "O2": -0.09}, "with_spin_orbit": {"sizes_of_spin_moments_μB": {"Pu": 0.01}, "net_spin_moment_μB_per_formula_unit": 0.01}, "without_it_on_the_same_k_points": {"sizes_of_spin_moments_μB": {"Pu": 2.17}, "net_spin_moment_μB_per_formula_unit": 2.0}, "list_of_orders": [{"order": "parallel spins", "energy_meV_per_magnetic_atom": 0}, {"order": "spins opposed in none of the Pu–Pu pairs at 5.53 Å and all at 5.75 Å", "energy_meV_per_magnetic_atom": 0.3}, {"order": "spins opposed in 2/3 of the Pu–Pu pairs at 5.53 Å and 1/3 at 5.75 Å", "energy_meV_per_magnetic_atom": 0.8}, {"order": "spins opposed in 2/3 of the Pu–Pu pairs at 5.53 Å and 2/3 at 5.75 Å", "energy_meV_per_magnetic_atom": 0.9}]}, "structure": {"cell": {"a": 5.531, "c": 14.344}, "sites": [["Mg", "3a", 0, 0, 0], ["Cd", "3a", 0, 0, 0.2237], ["Cd", "3a", 0, 0, 0.7256], ["Pu", "3a", 0, 0, 0.5029], ["O", "9b", 0.0073, 0.6135, 0.7579], ["O", "9b", 0.0146, 0.3974, 0.2582]], "relaxed_in": "r²SCAN+U (U = 1 eV on Pu)", "starting_structure": "a calculated one from the Alexandria database"}, "ground_state": {"method": "r²SCAN+U", "program": "dft", "energy_above_hull_meV_per_atom": 67}, "notes_on_the_results": {"notes": ["By their coarse meshes of k-points, the list's energies can be several meV off.", "The lowest orders that were compared lie within 1 meV per magnetic atom of each other, so in this method the crystal would order only below about 10 K, if at all, unless other pairs of spins couple more strongly.", "The magnetic order is undecided, since the lowest states are too close to rank with confidence. One of them has opposed spins and no net moment, and the values are for another.", "This is the lowest state found from five collinear starts. The list's distances and energies, per Pu, are from rougher runs with fewer k-points, on the structure relaxed from parallel spins. With the full k-points, and relaxed only where that promised a gain, the best other state lies 0.3 meV per Pu higher. The list leaves out the state without moments, which lies at +532.", "The electrons with a U may settle in several states, and this is the lowest that a search found in this cell.", "In a run with spin–orbit coupling, the spin density nearly cancels within each atom and over the cell, but it doesn't vanish. The magnetic orders were compared without the coupling, which can change which is lowest.", "A run with spin–orbit coupling can settle in several states, so it was started both afresh and from the saved density of a run without the coupling. A further start, from very small moments on Pu, ended 15 meV per Pu atom below the lower of those, which had a gap of 1.12 eV. So that further start gives the values with the coupling. In the state that is given, Pu's spin density nearly cancels within the atom, so its moment may exist only without the coupling. These starts can't rule out a still lower state. Each run that read the density was on the DFT code, and its time includes a repeat of the run that saved it."]}}